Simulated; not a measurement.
{"formula": "Sc3Fe2Sn4", "space_group": "C2/m", "property": "orbital make-up of the electronic states", "method": {"name": "r²SCAN, with Löwdin's projections of the states", "program": "our DFT code", "known_error": "In our tests on 61 crystals, our DFT code and VASP agreed within 0.05 eV on a centre and 1 point on a share nine times in ten, but another choice of orbitals often changes a share by 10 to 60% of itself, and typically moves a centre by 0.1 eV, or by 0.3 for an early metal's d and 0.7 for a metal's p."}, "notes": ["Our DFT code projects the states on free atoms' orbitals, made orthogonal by Löwdin's method, and our own script averages over energy, so counts and shares are approximate.", "A shell's centre is the mean energy of the middle 80% of its filled states, over all its element's atoms, and its marks are the means around their 10% and 90% points. Its count includes its share of the bonds, so a formally empty shell has one too.", "Energies are from the Fermi level, and states are counted down to −12 eV, or −17 for Sc 3d, Sn 5s and Sn 5p. A shell may have gaps between its marks, so its centre is a mean and needn't be a level. Weight in a distant band can pull a mark far out, and the centre too.", "Densities of states are of both spins, and are converged to about 5%, except beside narrow peaks and in dips. Those at the Fermi level are averaged over about 0.1 eV, so beside a steep edge they take in its tail.", "The rest of the states lies in shells that aren't named, such as most elements' outer s, or in no orbital, as between the atoms. Most metals' empty p shells aren't projected on, so their neighbours' counts and shares take in part of that weight.", "The d shell of Sc is wide enough to take in part of the neighbours' states, so its weight in the filled states and at the Fermi level can be too high.", "These states are calculated without spin–orbit coupling, which would split Sn 5p.", "The remaining notes are on the crystal's structure and ground state.", "r²SCAN puts the magnetic metals Cr, Fe and Co too low in energy beside many of their compounds, so one that has been made can seem unstable, most of all where that element is among its competing phases.", "r²SCAN can give a metal moments that are too large, or that the real one lacks, and can choose the wrong order."], "caution": "The crystal's structure or ground state is in some doubt; see the notes after the results.", "values": {"filled_shells": {"Sc 3d": {"electrons_per_atom": 1.9, "centre_eV": -1.73, "lower_mark_eV": -5.4, "upper_mark_eV": -0.3}, "Fe 3d": {"electrons_per_atom": 6.8, "centre_eV": -2.48, "lower_mark_eV": -4.0, "upper_mark_eV": -0.6}, "Sn 5s": {"electrons_per_atom": 1.5, "centre_eV": -7.72, "lower_mark_eV": -9.7, "upper_mark_eV": -3.7}, "Sn 5p": {"electrons_per_atom": 3.1, "centre_eV": -2.8, "lower_mark_eV": -6.0, "upper_mark_eV": -0.9}}, "states_at_the_fermi_level_per_eV_per_atom": 0.45, "mean_states_per_eV_per_atom_in_ranges_from_the_fermi_level": {"−1.5 to 0 eV": 0.72, "−0.3 to 0 eV": 0.59, "0 to 0.3 eV": 0.49, "0 to 1.5 eV": 0.7}, "shares_at_the_fermi_level_percent": {"Sc 3d": 44, "Fe 3d": 29, "Sn 5p": 20, "Sn 5s": 1, "the rest": 6}, "states_at_the_fermi_level_per_eV_per_atom_of_its_element": {"Sc 3d": 0.59, "Fe 3d": 0.59, "Sn 5s": 0.012, "Sn 5p": 0.2}}, "structure": {"cell": {"a": 11.69, "b": 4.138, "c": 8.246, "beta": 106.64}, "sites": [["Sc", "2a", 0, 0, 0], ["Sc", "4i", 0.3714, 0, 0.3134], ["Fe", "4i", 0.2872, 0, 0.5869], ["Sn", "4i", 0.069, 0, 0.3745], ["Sn", "4i", 0.3033, 0, 0.9164]], "relaxed_in": "r²SCAN", "starting_structure": "a guess, made by putting other elements into a structure that a learned potential had relaxed, and scaling its cell"}, "ground_state": {"method": "r²SCAN", "program": "our DFT code", "energy_above_hull_meV_per_atom": 102, "magnetic_order": "antiferromagnetic"}, "notes_on_the_results": {"notes": ["Within 1.5 eV of the Fermi level the density of states, per eV and atom and averaged over about 0.1 eV, is highest (1.26) at the upper end of that range. Within 1.5 eV of the Fermi level it is lowest (0.31) at +0.55 eV.", "The remaining notes are on the crystal's structure and ground state.", "The crystal's relaxation moved far from the starting structure."]}, "run_times": {"this_property": ["Our DFT code, r²SCAN single point with density of states (18 atoms, 180 k-points, 864-point k-mesh for the density of states, spin-polarised): 2.4 min on 16 vCPUs (AMD EPYC)."]}}